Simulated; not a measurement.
{"formula": "RbNaMgP2O7", "space_group": "Cmc2_1", "property": "spin–orbit splittings at the band edges", "method": {"name": "r²SCAN with spin–orbit coupling", "program": "dft", "known_error": "In our tests on 11 semiconductors with no atom heavier than tellurium, r²SCAN's split-off energies were typically 5% under the measured ones (in Carrier and Wei, arXiv:cond-mat/0403409), while its gaps are usually too narrow, and its spin splittings have had only one test against measurement (Sakano et al., arXiv:1205.3005)."}, "notes": ["The bands, and so the gap, were made self-consistent with spin–orbit coupling, with no atom moved.", "Coordinates of k are in the reciprocal axes of the conventional cell.", "The remaining notes are on the crystal's structure and ground state.", "A real form can lie above another if it is made at high pressure or temperature. DFT can also misrank two forms, as r²SCAN puts rutile above anatase, and hcp Co above bcc.", "The gap in r²SCAN is typically 20 to 30% too narrow, by our tests."], "values": {"r²SCAN_gap_without_the_coupling_eV": 4.87, "r²SCAN_gap_with_the_coupling_eV": 4.87, "valence_top_at": "zone-boundary point k = (0, 1, 0)", "conduction_bottom_at": "Γ", "valence_spin_splitting_meV": 0, "valence_spin_splitting_coefficient_α_eV_Å": "under 0.05", "conduction_spin_splitting_meV": 0, "conduction_spin_splitting_coefficient_α_eV_Å": "under 0.05"}, "structure": {"cell": {"a": 5.263, "b": 14.444, "c": 9.746}, "sites": [["Rb", "4a", 0, 0.1011, 0], ["Na", "4a", 0, 0.3611, 0.1942], ["Mg", "4a", 0, 0.1874, 0.4302], ["P", "4a", 0, 0.285, 0.7369], ["P", "4a", 0, 0.4445, 0.9092], ["O", "4a", 0, 0.2725, 0.5835], ["O", "4a", 0, 0.3963, 0.7566], ["O", "4a", 0, 0.4538, 0.38], ["O", "8b", 0.2369, 0.409, 0.9828], ["O", "8b", 0.2404, 0.2489, 0.8049]], "relaxed_in": "r²SCAN", "starting_structure": "a calculated one from the Materials Cloud three-dimensional crystals database, as copied in the data set Massive Atomic Diversity"}, "ground_state": {"method": "r²SCAN", "program": "dft", "energy_above_hull_meV_per_atom": 6, "magnetic_order": "none"}, "notes_on_the_results": {"notes": ["Without the coupling, the valence edge at the zone-boundary point k = (0, 1, 0) has three levels within 184 meV. With it, the second pair of levels there lies 25 meV lower than the first, and the third 184 meV lower. The closest fit to one threefold level has a split-off energy of under 1 meV. That doesn't count as a value, since unrelated levels can fit so small an energy by chance.", "Without the coupling, the conduction edge isn't a threefold level that lies clear of the other bands, so it gets no split-off energy.", "Spins at the valence edge: the band's two branches lie within 1 meV of each other. Near the zone-boundary point k = (0, 1, 0) they have no splitting that is linear in k, or one with a coefficient under 0.05 eV Å.", "Spins at the conduction edge: the band's two branches lie within 1 meV of each other. Near Γ they have no splitting that is linear in k, or one with a coefficient under 0.05 eV Å. The fit gives about 0.005, which is too small to be resolved here.", "The remaining notes are on the crystal's structure and ground state.", "The crystal lies 6 meV per atom above another structure of this formula, a measured one (COD 4127085) in space group Pna2_1."]}, "run_times": {"this_property": ["r²SCAN+SOC single point with band energies (24 atoms, 45 k-points, with a search for the band edges over many further k-points): 68 s on 16 vCPUs (AMD EPYC)."]}}